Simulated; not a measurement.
{"formula": "Ni2Si(P2O7)2", "space_group": "C2/c", "property": "phonon spectrum", "method": {"name": "harmonic phonons by finite displacements in r²SCAN+U", "program": "The DFT code for the forces and phonopy 4.13 for the interpolation, with our own scripts for the force constants and sums", "known_error": "In our tests of r²SCAN on magnetic insulators, mostly with a U, the highest optical frequency at Γ, without any longitudinal shift, was typically 1% from the measured one and at worst 35% (17 crystals), and the entropy, which lacks the spins' part, up to 22% too low (4)."}, "notes": ["The force constants are from frozen waves at 6 distinct wavevectors, on a superlattice that is at least 9 Å across.", "The LO–TO splitting is from Born charges and ε∞ found by perturbation theory with PBEsol+U, on the crystal as relaxed in PBEsol+U, with a U of 6.2 eV on Ni, so the longitudinal modes and the highest frequency are less sure than the rest.", "The optical frequencies at Γ are without the shift of the longitudinal modes.", "On a superlattice under 10 Å across the displacements may be off by 5% or more, since it has few of the long waves on which they rest.", "The sums over the modes are given whether or not the crystal survives to each temperature, and leave out anharmonicity, thermal expansion and the spins' part.", "An instability between the calculated wavevectors could be missed, as could a weak one to a uniform strain.", "The Debye temperature is that of a Debye spectrum with the same mean frequency, and can lie far from the usual one, which rests on the sound waves.", "The dispersion's lines are in the reciprocal axes of the conventional cell, and run from Γ up to the wave that doubles the primitive cell. A point with * is interpolated, which is least sure for the lowest branches, and can make a real mode imaginary. At ζ = 0 the longitudinal modes have their shift for that direction. On a superlattice under 10 Å across, a low mode with * can be off by half or more, as one was in our test of HfVGe. Only the lowest and the highest modes are listed, and … stands for the rest.", "Wavevectors q are in the reciprocal axes of the conventional cell.", "The remaining notes are on the crystal's structure and ground state.", "In our tests on oxides of divalent Mn or Ni, the gap in r²SCAN with a U was mostly too narrow, by up to 1.8 eV.", "r²SCAN+U can choose the wrong magnetic order, or give one to a crystal that really has none."], "values": {"has_imaginary_modes": false, "highest_frequency_cm-1": 1313, "optical_frequencies_at_gamma_cm-1": [56, 88, 99, 99, 108, 111, 112, 120, 121, 126, 138, 145, 147, 153, 155, 164, 164, 166, 172, 183, 185, 186, 186, 200, 200, 203, 212, 220, 220, 223, 226, 231, 236, 236, 246, 261, 264, 267, 269, 280, 280, 294, 297, 304, 305, 323, 325, 334, 343, 367, 369, 371, 382, 382, 393, 406, 412, 420, 424, 437, 443, 452, 457, 467, 470, 471, 473, 493, 504, 504, 511, 517, 518, 535, 537, 544, 550, 553, 557, 562, 576, 578, 580, 615, 667, 708, 710, 732, 743, 746, 747, 753, 792, 793, 799, 975, 976, 979, 1037, 1040, 1042, 1052, 1065, 1072, 1099, 1104, 1114, 1135, 1141, 1153, 1157, 1193, 1203, 1206, 1208, 1213, 1218, 1221, 1223, 1235, 1238, 1264, 1273], "highest_longitudinal_frequency_at_gamma_cm-1": 1313, "frequencies_at_zone_boundary_cm-1": {"q = (1, 0, 0)": [42, 64, 82, 87, 91, 111, 114, 115, 116, 119, 123, 124, 128, 129, 138, 143, 156, 157, 167, 168, 169, 173, 179, 187, 189, 192, 194, 198, 208, 208, 213, 214, 224, 226, 226, 229, 232, 238, 245, 246, 252, 254, 256, 284, 286, 295, 299, 306, 331, 354, 356, 359, 369, 372, 373, 380, 383, 389, 406, 417, 420, 432, 441, 442, 443, 463, 470, 472, 474, 474, 500, 503, 508, 519, 524, 526, 526, 529, 538, 544, 552, 557, 571, 572, 579, 582, 623, 662, 714, 716, 727, 742, 747, 750, 754, 790, 798, 799, 974, 977, 980, 1016, 1043, 1054, 1060, 1075, 1084, 1097, 1118, 1119, 1151, 1154, 1158, 1158, 1203, 1210, 1211, 1213, 1213, 1217, 1221, 1227, 1240, 1266, 1272, 1276], "q = (0, 0, 1/2)": [48, 48, 58, 58, 86, 86, 102, 102, 109, 109, 124, 124, 129, 129, 140, 140, 152, 152, 164, 164, 165, 165, 188, 188, 189, 189, 197, 197, 213, 213, 221, 221, 228, 228, 231, 231, 240, 240, 252, 252, 271, 271, 282, 282, 303, 303, 314, 314, 318, 318, 340, 340, 360, 360, 380, 380, 387, 387, 406, 406, 432, 432, 442, 442, 452, 452, 472, 472, 475, 475, 493, 493, 523, 523, 526, 526, 539, 539, 549, 549, 558, 558, 569, 569, 586, 586, 642, 642, 710, 710, 736, 736, 745, 745, 777, 777, 797, 797, 977, 977, 1040, 1040, 1041, 1041, 1058, 1058, 1101, 1101, 1111, 1111, 1140, 1140, 1155, 1155, 1200, 1200, 1207, 1207, 1218, 1218, 1222, 1222, 1250, 1250, 1268, 1268], "q = (1, 0, 1/2)": [63, 63, 71, 71, 96, 96, 111, 111, 121, 121, 126, 126, 141, 141, 144, 144, 149, 149, 170, 170, 174, 174, 180, 180, 186, 186, 200, 200, 207, 207, 219, 219, 222, 222, 226, 226, 238, 238, 239, 239, 251, 251, 263, 263, 299, 299, 311, 311, 336, 336, 355, 355, 369, 369, 381, 381, 382, 382, 410, 410, 430, 430, 436, 436, 452, 452, 468, 468, 477, 477, 509, 509, 517, 517, 523, 523, 529, 529, 542, 542, 553, 553, 570, 570, 582, 582, 642, 642, 714, 714, 733, 733, 745, 745, 777, 777, 799, 799, 977, 977, 1001, 1001, 1047, 1047, 1061, 1061, 1102, 1102, 1113, 1113, 1152, 1152, 1159, 1159, 1208, 1208, 1212, 1212, 1215, 1215, 1224, 1224, 1247, 1247, 1270, 1270], "q = (1/2, 1/2, 0)": [83, 92, 102, 106, 111, 112, 117, 119, 121, 131, 135, 144, 144, 149, 150, 155, 157, 160, 162, 165, 171, 172, 176, 180, 191, 192, 193, 199, 206, 208, 213, 213, 217, 221, 224, 230, 235, 236, 247, 249, 254, 266, 272, 278, 292, 297, 300, 306, 335, 335, 338, 340, 356, 361, 373, 378, 380, 385, 402, 407, 415, 421, 430, 436, 452, 456, 464, 466, 477, 479, 494, 508, 510, 515, 519, 520, 526, 531, 538, 540, 553, 556, 572, 574, 584, 589, 603, 650, 712, 721, 726, 739, 743, 746, 772, 793, 796, 809, 973, 977, 978, 1002, 1042, 1045, 1049, 1060, 1078, 1079, 1083, 1096, 1129, 1132, 1154, 1157, 1189, 1189, 1213, 1217, 1228, 1228, 1238, 1249, 1260, 1274, 1295, 1303], "q = (1/2, 1/2, 1/2)": [87, 89, 97, 98, 108, 113, 123, 124, 126, 137, 138, 141, 142, 146, 148, 149, 153, 156, 161, 166, 170, 181, 183, 186, 189, 191, 194, 198, 202, 207, 213, 214, 218, 222, 224, 227, 231, 240, 252, 252, 256, 262, 271, 279, 284, 300, 301, 303, 316, 333, 340, 352, 360, 363, 373, 382, 383, 386, 392, 410, 419, 425, 431, 435, 444, 456, 465, 469, 472, 483, 493, 498, 511, 516, 523, 524, 528, 532, 532, 544, 548, 555, 570, 578, 580, 590, 622, 632, 712, 718, 728, 732, 749, 749, 782, 783, 802, 803, 974, 976, 988, 993, 1042, 1046, 1049, 1052, 1078, 1083, 1084, 1097, 1129, 1134, 1153, 1158, 1189, 1190, 1213, 1218, 1225, 1230, 1238, 1249, 1258, 1277, 1294, 1303]}, "dispersion_cm-1": {"(ζ, 0, 0)": {"ζ = 0": [0, 0, 0, 56, 88, 99, 99, 108, 111, 112, 120, 121, 126, 138, 145, 147, 153, "…", 1235, 1238, 1264, 1273, 1273], "ζ = 1/2*": [36, 41, 62, 81, 92, 93, 103, 107, 111, 112, 122, 124, 132, 138, 141, "…", 1231, 1238, 1265, 1272, 1275], "ζ = 1": [42, 64, 82, 87, 91, 111, 114, 115, 116, 119, 123, 124, 128, 129, 138, "…", 1227, 1240, 1266, 1272, 1276]}, "(0, ζ, 0)": {"ζ = 0": [0, 0, 0, 56, 88, 99, 99, 108, 112, 112, 120, 121, 125, 138, 145, 148, 153, 155, "…", 1223, 1238, 1264, 1273, 1313], "ζ = 1/2*": [86, 101, 102, 106, 109, 111, 114, 118, 126, 132, 137, 138, 143, 144, 150, "…", 1248, 1258, 1276, 1295, 1303], "ζ = 1": [42, 64, 82, 87, 91, 111, 114, 115, 116, 119, 123, 124, 128, 129, 138, "…", 1227, 1240, 1266, 1272, 1276]}, "(0, 0, ζ)": {"ζ = 0": [0, 0, 0, 56, 88, 99, 99, 108, 111, 112, 120, 121, 126, 139, 145, 147, 153, "…", 1235, 1238, 1253, 1264, 1273], "ζ = 1/4*": [26, 31, 46, 61, 75, 96, 100, 104, 115, 118, 118, 123, 130, 132, 136, "…", 1228, 1244, 1253, 1265, 1272], "ζ = 1/2": [48, 48, 58, 58, 86, 86, 102, 102, 109, 109, 124, 124, 129, 129, 140, 140, 152, 152, 164, 164, 165, 165, 188, 188, 189, 189, 197, 197, 213, 213, "…", 1207, 1207, 1218, 1218, 1222, 1222, 1250, 1250, 1268, 1268]}}, "density_of_states": {"bin_width_cm-1": 100, "percent_of_modes": [4, 18, 15, 10, 10, 12, 2, 7, 1, 2, 6, 5, 8, 0]}, "mean_frequency_cm-1": 534, "mean_frequency_by_element_cm-1": {"Ni": 205, "Si": 616, "P": 649, "O": 542}, "debye_temperature_of_the_mean_frequency_K": 1024, "widest_gap_cm-1": 164, "branch_groups": [{"branches": 86, "range_cm-1": [0, 596], "kinetic_energy_percent": {"O": 69, "Ni": 14, "P": 14}}, {"branches": 2, "range_cm-1": [603, 667], "kinetic_energy_percent": {"O": 59, "P": 38}}, {"branches": 10, "range_cm-1": [708, 809], "kinetic_energy_percent": {"P": 43, "O": 35, "Si": 22}}, {"branches": 16, "range_cm-1": [973, 1169], "kinetic_energy_percent": {"O": 75, "P": 21}}, {"branches": 12, "range_cm-1": [1189, 1313], "kinetic_energy_percent": {"O": 68, "P": 30}}], "zero_point_energy_meV_per_atom": 99.3, "vibrational_free_energy_meV_per_atom": {"50 K": 99, "100 K": 98, "200 K": 91, "298 K": 79, "600 K": 10, "1000 K": -131}, "vibrational_entropy_J_per_K_mol_atoms": {"50 K": 0.8, "100 K": 3.5, "200 K": 9.6, "298 K": 15.1, "600 K": 28.0, "1000 K": 39.3}, "isochoric_heat_capacity_J_per_K_mol_atoms": {"50 K": 2.0, "100 K": 6.0, "200 K": 11.8, "298 K": 15.5, "600 K": 21.0, "1000 K": 23.3}, "isochoric_specific_heat_at_298_K_J_per_g_K": 0.66, "mean_on_site_force_constant_N_per_m": {"Ni": 186, "Si": 790, "P": 1040, "O": 407}, "rms_displacement_along_one_axis_at_298_K_Å": {"Ni": 0.078, "Si": 0.065, "P": 0.07, "O": 0.095}, "rms_displacement_along_one_axis_at_0_K_Å": {"Ni": 0.042, "Si": 0.04, "P": 0.04, "O": 0.058}, "rms_displacement_by_axis_at_298_K_Å": {"Ni": {"a": 0.076, "b": 0.079, "c": 0.081}, "Si": {"a": 0.06, "b": 0.072, "c": 0.063}, "P": {"a": 0.068, "b": 0.073, "c": 0.069}, "O": {"a": 0.091, "b": 0.098, "c": 0.097}}}, "structure": {"cell": {"a": 16.93, "b": 4.91, "c": 12.22, "beta": 103.63}, "sites": [["Ni", "8f", 0.2476, 0.1498, 0.129], ["Si", "4e", 0, 0.8385, 0.25], ["P", "8f", 0.1267, 0.3683, 0.6365], ["P", "8f", 0.1365, 0.1663, 0.4158], ["O", "8f", 0.0456, 0.353, 0.6776], ["O", "8f", 0.0642, 0.0299, 0.3318], ["O", "8f", 0.0955, 0.2172, 0.5186], ["O", "8f", 0.1442, 0.3404, 0.1201], ["O", "8f", 0.1544, 0.4305, 0.3678], ["O", "8f", 0.1946, 0.1968, 0.7073], ["O", "8f", 0.2056, 0.0318, 0.9553]], "relaxed_in": "r²SCAN+U (U = 2.4 eV on Ni)", "starting_structure": "a measured one from the Crystallography Open Database"}, "ground_state": {"method": "r²SCAN+U", "program": "dft", "energy_above_hull_meV_per_atom": 0, "magnetic_order": "antiferromagnetic"}, "notes_on_the_results": {"notes": ["The zone's boundary is listed only where a wave doubles the cell. The softest mode there has 49% of its kinetic energy on O, 26% on Ni and 25% on P. O moves furthest.", "The forces are those of its calculated antiferromagnetic order at 0 K."]}, "run_times": {"this_property": ["r²SCAN+U single point, 287 runs (spin-polarised): from 28 s (42 atoms, 24 k-points) to 2.7 min (84 atoms, 12 k-points) on 16 vCPUs, summing to 5.8 h.", "PBEsol+U single point, 2 runs (42 atoms, spin-polarised): 12 s (25 k-points) and 46 s (96 k-points) on 16 vCPUs (AMD EPYC).", "PBEsol+U relaxation (42 atoms, 25 k-points, spin-polarised, 7 steps): 34 s on 16 vCPUs (AMD EPYC).", "PBEsol+U single point with band energies, 2 runs (42 atoms, 96 k-points, spin-polarised): 60 s (bands at 47 k-points) and 98 s (bands at 106 k-points) on 16 vCPUs (AMD EPYC).", "PBEsol+U DFPT permittivity and Born charges with their ground state (42 atoms, 25 k-points, spin-polarised): 11 min on 16 vCPUs (AMD EPYC).", "phonopy, phonon spectrum and thermal properties from given force constants (42 atoms): 21 s on 4 vCPUs (AMD EPYC).", "phonopy, phonon density of states from given force constants (42 atoms): 11 s on 4 vCPUs (AMD EPYC).", "phonopy, phonon dispersion from given force constants (42 atoms): 3 s on 4 vCPUs (Intel Xeon).", "Together these used 97 vCPU-hours."]}}